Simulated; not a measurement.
{"formula": "Pd7Au2", "space_group": "P-31m", "property": "Mössbauer parameters", "of": {"nucleus": "197Au"}, "method": {"name": "r²SCAN", "program": "dft", "known_error": "Those of linear gold(I) were 11 to 38% too small, and those of square-planar gold(III) up to 1.9 mm/s off, most of all where the measured one is near zero. These runs use the DFT code's usual PAW data, as the ground state did."}, "notes": ["The hyperfine field rests on the calculated magnetic order, leaves out its orbital and dipolar parts, which can be as large, and isn't given as a value. It has hardly been tested at this nucleus, and may be several times off.", "Spin–orbit coupling is left out, which can move the gradients at and beside Au. In our tests it moved some heavy elements' by next to nothing, and Bi's in Bi₂Se₃ by over half.", "The gradients are those of the magnetic state, whose order, uneven filling of the orbitals or slight distortion can give a site a gradient or an asymmetry that the structure's symmetry forbids."], "caution": "The crystal's structure or ground state is in some doubt; see the notes after the results.", "values": {"sites": {"Au": {"isomer_shift_mm_per_s": null, "quadrupole_splitting_mm_per_s": 0.15, "Vzz_1e21_V_per_m2": 1.38, "asymmetry": 0, "Vzz_axis": "along c", "contact_hyperfine_field_T": null}}}, "structure": {"cell": {"a": 4.844, "c": 6.874}, "sites": [["Pd", "1a", 0, 0, 0], ["Pd", "6k", 0.3319, 0, 0.3368], ["Au", "2c", "1/3", "2/3", 0]], "relaxed_in": "r²SCAN", "starting_structure": "a calculated one from the Alexandria database"}, "ground_state": {"method": "r²SCAN", "program": "dft", "energy_above_hull_meV_per_atom": 17, "magnetic_order": "ferromagnetic", "kind_of_order_is_decided_in_this_method": false}, "notes_on_the_results": {"notes": ["The parameters are for atoms at rest. Velocities are for the γ ray of 77.3 keV. The splitting has the sign of eQVzz, for the ground level's tabulated quadrupole moment Q of +547 mb (Stone, IAEA, INDC(NDS)-0833, 2021).", "At Au the isomer shift comes out as +0.57 mm/s.", "At Au the calculation gives a contact hyperfine field of −13.3 T, counted as positive along the crystal's net spin moment.", "By Löwdin's projections in the DFT code, Au's d orbitals hold 9.72 electrons, and dxy + dx²−y² − (dxz + dyz)/2 − dz² is 0.00, with z along the axis of Vzz. These counts move charge from anions to cations, so they compare only between sites with like neighbours, and to about 0.03 electron. A positive imbalance makes Vzz more positive, but uneven p orbitals, which aren't counted, often outweigh it.", "The isomer shift is against a source in Pt, from the density at the nucleus by a straight line that is fitted to the measured shifts of 12 sites. It misses those by nearly a fifth of their range, so the shift isn't given as a value.", "The remaining notes are on the crystal's structure and ground state.", "The magnetic order is undecided, since the lowest states are too close to rank with confidence. DFT often gives a metal weak moments that the real one lacks, so this one's may not be real."]}, "run_times": {"this_property": ["r²SCAN single point with electric field gradients, 3 runs (9 atoms, 3,072 k-points, spin-polarised): 1.9 to 2.9 min each on 16 vCPUs (Intel Xeon), summing to 7.5 min.", "r²SCAN search for the lowest filling of the orbitals with electric field gradients (9 atoms, 3,072 k-points, spin-polarised): 92 s on 16 vCPUs (Intel Xeon).", "r²SCAN single point with electric field gradients on a coarser k-mesh as a check (9 atoms, 1,690 k-points, spin-polarised): 56 s on 16 vCPUs (Intel Xeon).", "r²SCAN single point (9 atoms, 648 k-points, spin-polarised): 29 s on 16 vCPUs (AMD EPYC).", "Together these used 2.8 vCPU-hours."]}}